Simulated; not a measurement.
{"formula": "Te", "space_group": "P6_3mc", "property": "effective masses", "method": {"name": "r²SCAN+rVV10 without spin–orbit coupling or phonons, as the bare bands' conductivity masses, averaged over each edge's carriers at 300 K", "program": "The DFT code and BoltzTraP2 26.3.1"}, "notes": ["A carrier's mass is the harmonic mean over directions.", "The distance to the next band is the least at one k-point, among the states within 0.1 eV of the edge.", "Spin–orbit coupling on its heavy atoms can change the masses markedly.", "The remaining notes are on the crystal's structure and ground state.", "The ground state's two gaps alone don't show whether spin–orbit coupling has inverted the bands."], "caution": "Some of these results are doubtful; see the notes after them.", "values": {"electron_mass_mₑ": 0.097, "electron_masses_by_direction_mₑ": {"in the ab plane": 0.085, "along c": 0.13}, "electron_density_of_states_mass_mₑ": 0.16, "effective_density_of_conduction_states_at_300_K_per_cm3": 1.6e+18, "conduction_bottom_at": "Γ", "distance_to_the_next_conduction_band_eV": 0.33, "hole_mass_mₑ": 0.32, "hole_masses_by_direction_mₑ": {"in the ab plane": 0.46, "along c": 0.2}, "hole_density_of_states_mass_mₑ": 0.41, "effective_density_of_valence_states_at_300_K_per_cm3": 6.5e+18, "valence_top_at": "Γ", "distance_to_the_next_valence_band_eV": 0.58}, "measured": ["Measured on Te (P3121): electron mass 0.08 m_e (density-of-states).", "Measured on Te (P3121): electron mass 0.104 m_e (in the basal plane).", "Measured on Te (P3121): electron mass 0.07 m_e (along c).", "Measured on Te (P3121): electron mass 0.104 m_e (in the basal plane, interband magnetoabsorption).", "Measured on Te (P3121): hole mass 0.19 m_e.", "Measured on Te (trigonal, P3121): hole mass 0.114 m_e (in the basal plane).", "Measured on Te (P3121): hole mass 0.22 m_e (along c).", "Measured on Te (P3121): hole mass 0.19 m_e (density-of-states).", "Measured on Te (P3121): hole mass 0.26 m_e (along c)."], "structure": {"cell": {"a": 4.198, "c": 13.204}, "sites": [["Te", "2a", 0, 0, 0], ["Te", "2b", "1/3", "2/3", 0.1394], ["Te", "2b", "1/3", "2/3", 0.7784]], "relaxed_in": "r²SCAN+rVV10", "starting_structure": "a calculated one from the Open Quantum Materials Database"}, "ground_state": {"method": "r²SCAN+rVV10", "program": "dft", "energy_above_hull_meV_per_atom": 82, "magnetic_order": "none"}, "notes_on_the_results": {"notes": ["Spin–orbit coupling may invert these bands, which would make these masses false.", "The remaining notes are on the crystal's structure and ground state.", "The crystal's relaxation began in space group Cmc2_1 with 6 atoms in the primitive cell, and ended within 0.03 Å of the higher symmetry of space group P6_3mc.", "The crystal lies 82 meV per atom above another structure of this formula, a measured one (COD 9008580) in space group P3_221, whose strongest bonds, judged by their lengths, form chains.", "In r²SCAN+rVV10, a gap as narrow as this crystal's is often half the real one, or less."], "on_the_method": {"known_error": "Spin–orbit coupling takes much of this crystal's gap, so these masses can be far off, which our tests don't cover."}}, "run_times": {"this_property": ["r²SCAN+rVV10 single point with band energies (6 atoms, 120 k-points, bands at 59 k-points): 41 s on 4 vCPUs (Intel Xeon).", "r²SCAN+rVV10 single point with band energies, 5 runs (6 atoms, 120 k-points): from 14 s (bands at 320 k-points) to 28 s (bands at 255 k-points) on 16 vCPUs (Intel Xeon), summing to 1.7 min.", "BoltzTraP2, band interpolation and Boltzmann transport (6 atoms, 5 bands, 783 irreducible k-points): 27 s on 4 vCPUs (AMD EPYC).", "Together these used 32 vCPU-minutes."]}}